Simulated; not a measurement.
{"formula": "RbMg4Mn6O15", "space_group": "Im-3m", "property": "surface energy and work function", "of": {"face": "(1 1 0)", "terminations": ["RbMg2O3, with 2 Mn at 1.46 Å beneath it as cut", "2 Mn, with 4 O at 0.12 Å beneath it as cut"]}, "method": {"name": "r²SCAN on a slab", "program": "dft", "known_error": "In our r²SCAN tests on four faces of Fe and Ni, work functions were 0.25 to 1.0 eV too low, and Fe's mean surface energy matched measurement; other magnets' are untested."}, "notes": ["The slab was started in the crystal's magnetic order, and no other was tried at the face.", "The surface stress is rough: in our test on one face of a metal, it went from 0.8 to 1.9 N/m with the mesh and the thickness.", "The moments are sizes, for each element's outermost atoms, however deep those lie. Each is within a sphere whose radius is about 0.4 of its atom's shortest bond, so a change in that bond at the face changes the value by that alone.", "The slab's two sides differ, so its energy and stress are their means, and any pair of numbers is in the order of the terminations.", "The slab's atoms weren't shaken in DFT, so any distortion that orders the orbitals at the face may have been missed. In our tests with a U on six faces whose ions have a choice of orbitals, shaking lowered two surface energies, by 12 and 23%.", "The slab is bare and stoichiometric. A learned potential (PET-OMat) chose its cut and starting positions, from which r²SCAN relaxed it, with its middle held. A reconstruction may have been missed, and no other thickness was tried.", "The remaining notes are on the crystal's structure and ground state.", "Without a U, r²SCAN can turn an insulating oxide or halide with moments into a metal.", "r²SCAN can give a metal moments that are too large, or that the real one lacks, and can choose the wrong order."], "caution": "Some of these results are doubtful; see the notes after them.", "values": {"mean_surface_energy_J_per_m2": 1.35, "work_function_eV": [2.72, 4.85], "mean_tensile_surface_stress_averaged_over_directions_N_per_m": 0.1, "outer_atoms_move_out_from_slab_middle_A": [{"Rb": -0.35, "O": {"least": -0.22, "greatest": 0.0}, "Mg": -0.14}, {"Mn": -0.18}], "moment_within_spheres_of_topmost_atoms_μB": [{"Mn": 2.59}, {"Mn": 3.09}], "their_moment_within_spheres_in_the_crystal_μB": [{"Mn": 2.96}, {"Mn": 2.96}]}, "structure": {"cell": {"a": 8.266}, "sites": [["Rb", "2a", 0, 0, 0], ["Mg", "8c", 0.25, 0.25, 0.25], ["Mn", "12d", 0.25, 0, 0.5], ["O", "6b", 0, 0.5, 0.5], ["O", "24h", 0, 0.2699, 0.2699]], "relaxed_in": "r²SCAN", "starting_structure": "a calculated one from the Materials Cloud three-dimensional crystals database, as copied in the data set Massive Atomic Diversity", "slab": {"atoms": 52, "thickness_A": 11.7, "surface_cell": {"a": 7.16, "b": 7.16, "gamma": 109.5}}}, "ground_state": {"method": "r²SCAN", "program": "dft", "energy_above_hull_meV_per_atom": 0, "magnetic_order": "ferromagnetic"}, "notes_on_the_results": {"notes": ["The cut breaks 10.3 Rb–O (3.16 Å), 8.3 Mg–O (2.08 Å) and 8.3 Mn–O (1.91 to 2.07 Å) bonds per nm², for the two new faces together.", "In r²SCAN+U (U = 1.7 eV on Mn) the crystal is a metal. Here it's relaxed and cut without the U, which our slabs keep only for closed shells, or for magnets with a clear gap. The slab's d or f electrons may still have settled in other orbitals than the crystal's, which isn't checked directly.", "Another cut of this face gives 1.47 J/m², as the mean of its two sides."]}, "run_times": {"this_property": ["The learned potential PET-OMat, first guess at the structure, which DFT may not use (26 atoms): 9 s on 4 vCPUs (Intel Xeon).", "The learned potential PET-OMat, screening and relaxations of candidate slabs, 5 runs: from 10 s (at most 96 atoms) to 4.3 min (at most 200 atoms, 6 faces) on 16 vCPUs (AMD EPYC), summing to 7.9 min.", "r²SCAN relaxation in a fixed cell, 5 runs (spin-polarised, cell with vacuum): from 80 s (52 atoms, 36 k-points, 4 steps) to 8.9 min (104 atoms, 15 k-points, 8 steps) on 16 vCPUs (AMD EPYC), summing to 21 min.", "r²SCAN single point, 8 runs (spin-polarised): from 82 s (78 atoms, 49 k-points, cell with vacuum) to 14 min (104 atoms, 28 k-points, cell with vacuum) on 16 vCPUs, summing to 32 min.", "r²SCAN single point with band energies (104 atoms, 28 k-points, bands at 15 k-points, spin-polarised, cell with vacuum): 12 min on 16 vCPUs (AMD EPYC).", "Together these used 20 vCPU-hours.", "These runs were for 5 cuts of its faces together."]}}